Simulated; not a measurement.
{"formula": "PdSi", "space_group": "Pnma", "property": "Seebeck coefficient against doping and temperature", "of": {"carriers": "holes"}, "method": {"name": "Boltzmann equation at a constant relaxation time, on HSE06's bands with spin–orbit coupling, as our own script fitted them to its levels and r²SCAN's", "program": "The DFT code and BoltzTraP2 26.3.1", "known_error": "In our tests on five undoped semimetals at 300 K, it had the wrong sign in two, and missed the measured coefficients by 8 to 79 μV/K, while it gave another, Fe₂VAl, a false gap of about 1 eV. In later tests with the DFT code on ScAs and WSi₂, whose bands overlap by over 1 eV, it had the right signs, and missed their small coefficients by up to 7 μV/K. Our only test on a doped crystal whose bands overlap by over 0.1 eV in r²SCAN was Cu₃SbSe₄, which is really a semiconductor, and there it missed measured coefficients by up to 370 μV/K."}, "notes": ["Each mass is that of one parabolic band with as many holes and the same conductivity or Seebeck coefficient. Those are of the holes alone, and count the undoped crystal's own among them. The Seebeck mass is null where no such band was found.", "The values without an axis are for grains of all orientations side by side.", "While one sign of carrier conducts, the coefficient depends on how the relaxation time changes with energy, and not on its length. The second set of values has scattering in proportion to the density of states, which in doped crystals missed measurements by more, nearly always falling short, and sometimes had the wrong sign. Among undoped semimetals it had the measured sign in CoSi, NbP, NbAs, TaAs and ScAs, but on r²SCAN's bands not in Fe₂VAl.", "Doping only moves the Fermi level in the static crystal's bands, which is crude at 10²¹ per cm³. Phonon drag and polarons are left out, and whether the crystal can be so doped or so heated isn't calculated."], "caution": "Some of these results are doubtful; see the notes after them.", "values": {"seebeck_coefficient_microvolt_per_K": null}, "structure": {"cell": {"a": 5.582, "b": 3.451, "c": 6.132}, "sites": [["Pd", "4c", 0.0029, 0.25, 0.1912], ["Si", "4c", 0.1761, 0.25, 0.5723]], "relaxed_in": "r²SCAN", "starting_structure": "a measured one from the Crystallography Open Database"}, "ground_state": {"method": "r²SCAN", "program": "dft", "energy_above_hull_meV_per_atom": 2, "magnetic_order": "none"}, "notes_on_the_results": {"notes": ["The interpolation misses further points by about 22 meV, which is more than our check allows. So the figures are only a guide, and aren't counted as this crystal's values.", "The bands are r²SCAN's, corrected by a fit to HSE06's own levels at 60 k-points. Near the edges the fit misses a point that is left out of it by about 9 meV, on average.", "The bands have an overlap of 2.52 eV, against an overlap of 2.21 eV in r²SCAN with spin–orbit coupling. A narrow gap or an overlap can change much with the method, and these results with it. HSE06 was made self-consistent on a thin k-mesh, which can widen a narrow gap by about 0.05 eV.", "Within 0.3 eV of their top, the valence bands have maxima at a point near k = (0.42, 0, 0.18) (4 valleys). Here k is in the reciprocal axes of the conventional cell. Valleys with a barrier of under 15 meV between them count as one.", "BoltzTraP2 interpolated the bands from 838 k-points that symmetry leaves distinct, and misses further points in and around the overlap by about 22 meV.", "If the real crystal has a gap, even HSE06 may leave it too narrow or closed, since the structure was relaxed without one, which can move the bonds that set it.", "The undoped crystal's own electrons and holes change the coefficient by 10 μV/K or more up to 10²¹ per cm³ at 300 K, up to 10²¹ at 600 K and up to 10²¹ at 900 K, and the second set's often at heavier doping and lower temperature too. Those values, of which some even have their sign reversed, hang on the overlap, and on giving electrons and holes the same relaxation time.", "The undoped values hang on the overlap, and the coefficient above all on the assumption that electrons and holes have the same relaxation time. At 300, 600 and 900 K the two sets disagree even in its sign, so the bands alone don't settle it.", "No doping that was calculated gives the coefficient the carriers' own sign, so they have no power factor."]}, "run_times": {"this_property": ["r²SCAN+SOC single point with band energies, 11 runs (8 atoms, 450 k-points): from 11 s (bands at 12 k-points) to 23 s (bands at 126 k-points) on 16 vCPUs (AMD EPYC), summing to 3.1 min.", "Gaussian-process model of a hybrid's correction to the bands, 4 runs: 1 s each on 4 vCPUs, summing to 4 s.", "HSE06+SOC single point with band energies, 3 runs (8 atoms, 45 k-points, light settings): from 3.3 min to 3.9 min (both of those: bands at 15 k-points) on 16 vCPUs (AMD EPYC), summing to 11 min.", "BoltzTraP2, band interpolation and Boltzmann transport (8 atoms, 10 bands, 838 irreducible k-points): 36 s on 4 vCPUs (Intel Xeon).", "BoltzTraP2, band interpolation and search for valleys (8 atoms, 10 bands, 838 irreducible k-points): 32 s on 4 vCPUs (Intel Xeon).", "Together these used 3.8 vCPU-hours."]}}